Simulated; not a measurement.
{"property": "XPS core-level shifts at a defect", "host": "bixbyite Sc₂O₃", "formula": "Sc2O3", "space_group": "Ia-3", "defect": "N on a site of O next to an interstitial H", "symbol": "N_O–H_i(0)", "charge": 0, "series": ["Core-level shifts of N in bixbyite Sc₂O₃", "Core-level shifts of the host's atoms around a guest on a site of O next to an interstitial H in bixbyite Sc₂O₃"], "method": "Every value is calculated by DFT, and not measured, in the plane-wave PAW program VASP 6.6.1. The cell has 160 sites, on a lattice from r²SCAN in our DFT code, with one mean-value k-point, a cutoff of 410 eV and the PAW files H, N, O and Sc_sv. The start is the lowest state of this charge in an earlier search of many sites, shapes and spins, in r²SCAN and HSE06. Its relaxation is in the meta-GGA r²SCAN, as a closed shell. That state's bonds, charges and core levels are used to choose at most three atoms, within 5.5 Å of the defect. On that structure, r²SCAN, the screened hybrid HSE06 and the GGA PBEsol give each one's binding energy as the difference of two total energies (ΔSCF), without and with a whole core hole. Its electron leaves the cell, the valence electrons relax, and the atoms and the other core electrons are held. The hole has no spin, and there is no spin–orbit coupling. Such an energy holds a constant of the PAW file, so only its shift is given, from a reference in the same supercell. Our own code aligns each cell with the perfect one by its far atoms' core levels, and takes out the potential of a charged defect's images, as Kumagai and Oba's point charges (Phys. Rev. B 89, 195205) in the crystal's calculated static permittivity. Bader charges are from critic2, with the smooth valence density summed in the whole density's basins, so they can differ from all-electron ones. The warm-ups start from neutral atoms' density, which in a charged cell draws a harmless warning from VASP's mixer (BRMIX).", "definitions": "A positive shift is to a higher binding energy. It's that between two peaks of one sample, with one Fermi level, in the limit of few defects. A defect that moves the Fermi level also moves all the peaks together, which isn't counted. A charged defect's own potential is counted, with no screening by free carriers or by a nearby defect of the other sign. The initial-state part is from the Kohn–Sham core level in the ground state, and the screening part is the rest, which is negative where the electrons screen the hole better than at the reference. The final state is the one that an SCF with a closed shell reached, and there are no satellites, widths or intensities. Few atoms lie beside a dilute defect, so a shift doesn't show that its peak could be seen. A small v is a vacancy.", "lab_check": "This method missed its lab check, whose mark was a mean miss of 25%. On 36 shifts of a host's atom with one or two known bonds changed, r²SCAN's mean miss was 0.63 eV, or 56% of the measured shifts' mean size (59% in HSE06 and 52% in PBEsol). Of the 34 that were measured at 0.3 eV or more, it gave 33 the right sign and 1 almost no shift, but it gave the smaller shift of Si–H in silicon the wrong sign. All are lines of O, C, Si, Ge or As, so no metal's line was checked, and none was measured at a lone defect in a bulk crystal. They are of the same bond at a surface, at an interface or in a film, where its strain, screening and charge differ. Our shift was too large in 13 of the 14 where our defect was charged (mostly O–H), and too small in 15 of the 22 where it was neutral. On 6 shifts between two forms of a guest, mostly in heavily doped or implanted samples, r²SCAN's mean miss was 2.55 eV (89%), with every sign right. Most of that miss is from two shifts in SiO₂ between forms of opposite charge, which it made about 2.5 times too large.", "known_error": "In our tests in r²SCAN, a cell about twice as large moved 35 shifts at 16 charged defects by a mean 0.02 eV (1.5% of their mean size) and at most 0.08, and 12 shifts at 6 neutral ones by a mean 0.04 eV (6%) and at most 0.15, at a deep defect in silicon. A cutoff of 600 eV with harder PAW files for the light elements moved 20 shifts by a mean 0.01 eV (0.7%). Like atoms' core levels in the perfect cells differ by up to 0.04 eV, and mostly by under 0.01, so a shift of under 0.1 eV means little. Searching 61 defects again, with three times the random moves, found a lower state at 7 of their 183 stable charges (4%).", "notes": ["H has no core level."], "lines": [{"line": "N 1s", "atom": "N2", "which": "the defect's own N", "neighbours_in_r²SCAN": "1 H at 1.03 Å, 4 Sc at 2.14 to 2.21 Å and 1 O at 2.76 Å", "Bader_charge_in_r²SCAN_e": -1.68, "against": "the line of N_O(-1) in the same crystal", "shift_eV": {"r²SCAN": 1.78, "HSE06": 1.86, "PBEsol": 1.59}, "agreement_between_methods": "The three methods agree on the sign. They span 0.27 eV, or 15% of their mean size.", "parts_in_r²SCAN_eV": {"initial_state": 1.25, "screening": 0.53}, "alignment_and_images_included_in_r²SCAN_eV": 0.22, "reference_sites_in_r²SCAN": [{"neighbours": "4 Sc at 2.04 to 2.11 Å", "Bader_charge_e": -1.72}]}, {"line": "Sc 2p", "atom": "Sc4", "which": "the Sc whose bonds the defect changes most, or one of several such, which is on or near a site of its own, 2.1 Å from the nearest part of the defect", "neighbours_in_r²SCAN": "5 O at 2.11 to 2.14 Å, 1 N at 2.14 Å and 1 H at 2.18 Å", "Bader_charge_in_r²SCAN_e": 2.03, "against": "the line of Sc on the same kind of site in the perfect crystal", "shift_eV": {"r²SCAN": -0.35, "HSE06": -0.38, "PBEsol": -0.33}, "shift_from_the_mean_line_of_all_its_sites_eV": {"r²SCAN": -0.38, "HSE06": -0.41, "PBEsol": -0.36}, "agreement_between_methods": "The three methods agree on the sign. They span 0.05 eV, or 14% of their mean size.", "parts_in_r²SCAN_eV": {"initial_state": -0.23, "screening": -0.12}, "alignment_and_images_included_in_r²SCAN_eV": 0.01, "reference_sites_in_r²SCAN": [{"share": 0.25, "neighbours": "6 O at 2.12 Å", "Bader_charge_e": 2.08, "shift_from_the_mean_eV": 0.07}, {"is_this_atom's": true, "share": 0.75, "neighbours": "6 O at 2.08 to 2.16 Å", "Bader_charge_e": 2.07, "shift_from_the_mean_eV": -0.02}]}, {"line": "O 1s", "atom": "O10", "which": "of the O at and around the defect, the one with the largest initial-state shift, which is on or near a site of its own, 2.7 Å from the nearest part of the defect", "neighbours_in_r²SCAN": "4 Sc at 2.06 to 2.19 Å", "Bader_charge_in_r²SCAN_e": -1.39, "against": "the line of O in the perfect crystal", "shift_eV": {"r²SCAN": -0.09, "HSE06": -0.09, "PBEsol": -0.08}, "agreement_between_methods": "The three methods agree that it's within 0.1 eV of zero. They span 0.01 eV.", "parts_in_r²SCAN_eV": {"initial_state": -0.06, "screening": -0.03}, "alignment_and_images_included_in_r²SCAN_eV": 0.01, "reference_sites_in_r²SCAN": [{"neighbours": "4 Sc at 2.08 to 2.16 Å", "Bader_charge_e": -1.38}]}], "structure_in_r²SCAN": {"shape": "One H lies between the sites, with 1 N at 1.03 Å, 1 O at 1.92 Å and 1 Sc at 2.18 Å. One N lies on a 4-fold site of O, with 1 H at 1.03 Å, 4 Sc at 2.14 to 2.21 Å and 1 O at 2.76 Å. Those two atoms are 1.03 Å apart.", "largest_force_eV_per_Å": 0.02, "triplet_above_the_closed_shell_at_this_structure_and_k_point_eV": 4.5, "nearest_and_most_shifted_atoms": {"columns": "atom, x, y and z (Å from the defect's middle), Bader charge (e), and initial-state shift (eV; N 1s, O 1s and Sc 2p) from its own site in the perfect crystal, or for one of the defect's own atoms from its reference", "rows": ["H1 -0.314 0.331 0.238 +0.40 –", "N2 0.314 -0.331 -0.238 -1.68 +1.25", "O3 -1.521 1.727 -0.285 -1.39 +0.05", "Sc4 -0.586 0.677 -1.899 +2.03 -0.23", "Sc5 1.929 0.318 1.060 +2.04 -0.22", "Sc6 -0.559 -1.852 1.062 +2.05 -0.15", "Sc7 1.506 -1.761 -1.425 +2.07 +0.14", "O8 -1.961 -0.513 1.957 -1.38 +0.01", "O9 0.810 1.829 1.961 -1.38 +0.02", "O10 0.722 -0.862 2.459 -1.39 -0.06", "O11 3.050 -0.862 -0.362 -1.38 +0.00", "O12 0.805 -0.499 -2.990 -1.38 +0.03", "O13 0.820 -3.088 0.083 -1.38 +0.03", "Sc14 -0.583 3.126 1.021 +2.08 +0.02", "Sc15 -3.043 1.009 1.019 +2.07 +0.03", "Sc16 -0.576 0.655 3.140 +2.07 -0.01", "Sc17 2.241 -1.804 3.493 +2.07 -0.05", "Sc18 -0.584 3.135 -3.915 +2.08 -0.05"]}, "references": {"N_O(-1)": "One N lies on a 4-fold site of O, with 4 Sc at 2.04 to 2.11 Å."}, "primitive_cell_Å": ["4.9169 4.9169 4.9169", "4.9169 -4.9169 -4.9169", "-4.9169 4.9169 -4.9169"], "supercell_matrix": [[1, 2, 1], [-2, -1, -1], [-1, 0, 1]], "nearest_image_Å": 13.9}, "run_times": ["r²SCAN relaxation in VASP, with core levels and a triplet's single point, 2 runs (160 to 161 atoms): 696 to 789 s each on 16 vCPUs (AMD EPYC).", "r²SCAN relaxation of the perfect cell in VASP, with core levels (160 atoms): 527 s on 16 vCPUs (AMD EPYC).", "r²SCAN single point in VASP, and its Bader charges in critic2, 3 runs (160 to 161 atoms): 238 to 316 s each on 16 vCPUs (AMD EPYC, Intel Xeon).", "r²SCAN single points without a core hole and with each, in VASP, from a semilocal warm-up, 4 runs (160 to 161 atoms): 602 to 2,752 s each on 16 vCPUs (AMD EPYC).", "HSE06 single point without a core hole, in VASP, from a semilocal warm-up, 3 runs (160 to 161 atoms): 1,623 to 2,474 s each on 16 vCPUs (AMD EPYC, Intel Xeon).", "HSE06 single point with a core hole, in VASP, from a semilocal warm-up, 7 runs (160 to 161 atoms): 1,684 to 2,953 s each on 16 vCPUs (AMD EPYC, Intel Xeon).", "PBEsol single points without a core hole and with each, in VASP, from a semilocal warm-up, 4 runs (160 to 161 atoms): 465 to 1,609 s each on 16 vCPUs (AMD EPYC).", "PBEsol single point without a core hole, in VASP, from a semilocal warm-up (160 atoms): 157 s on 16 vCPUs (AMD EPYC)."]}